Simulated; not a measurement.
{"formula": "MgZn3Se4", "space_group": "I-42m", "property": "point defect", "of": {"defect": "Mg on Zn's site", "site": ["Zn", "4d", 0, 0.5, 0.25]}, "method": {"name": "DD-RSH-CAM supercell at one k-point, with the atoms held where r²SCAN left them after a search in PBEsol, and corrected for its size", "program": "VASP 6.6.1, with our DFT code for the band gap and the permittivities, and pydefect 0.10.1 for the correction", "known_error": "This sort of defect wasn't checked systematically, but donors' levels deeper than 0.1 eV were 0.4 eV from measured ones on average, and anion vacancies' 0.2 eV."}, "notes": ["An electron that might trap itself beside it wasn't sought. Only the nearest neighbours are listed, so longer bonds may be left out.", "The remaining notes are on the crystal's structure and ground state.", "The gap in r²SCAN is typically 20 to 30% too narrow, by our tests."], "values": {"host_band_gap_eV": 3.38, "stable_charges": [0], "transition_levels": []}, "structure": {"cell": {"a": 5.739, "c": 11.464}, "sites": [["Mg", "2a", 0, 0, 0], ["Zn", "2b", 0, 0, 0.5], ["Zn", "4d", 0, 0.5, 0.25], ["Se", "8i", 0.2422, 0.2422, 0.3718]], "relaxed_in": "r²SCAN", "starting_structure": "a calculated one from the Alexandria database"}, "ground_state": {"method": "r²SCAN", "program": "our DFT code", "energy_above_hull_meV_per_atom": 11, "magnetic_order": "none"}, "notes_on_the_results": {"notes": ["Charges from +2 to −2 were calculated, in a supercell of 48 atoms whose images lie 10.7 Å apart. There, at one mean-value k-point, away from Γ, VASP relaxed 15 defect structures with PBEsol, and then, with r²SCAN, the best at each charge that the defect held. A relaxation stops, often at its first step in the second functional, once it is predicted to gain under 4 meV more in the first or 8 meV in the second, and that gain is counted. One that runs out of steps may have up to 50 meV left. The size correction (after Kumagai and Oba) uses a static permittivity of 8.7. Of two sites it is on the one that is lowest at a charge of 0, by 0.05 eV in PBEsol. Its other charges were started only there, and on another site its levels may differ.", "VASP then ran DD-RSH-CAM on two of the defect's structures and on the perfect cell, with the atoms held. Those are the states that were stable in r²SCAN or might become so, and the hybrid hasn't tested any other charge. The valence-band top is the perfect cell's highest level, moved by r²SCAN's step from its k-point to the true top, and the gap of 3.4 eV is DD-RSH-CAM's by our DFT code. DD-RSH-CAM's share of exact exchange falls from 100% at short range to 17% at long range, which is the inverse of the crystal's electronic permittivity, and is half way between at 0.4 Å.", "The defect is neutral at every Fermi level, with no level found in the gap. No positive state was found to be stable in the gap (though the crossing (+2/0) lies only 0.26 eV inside the valence band). No negative state was found to be stable in the gap.", "Counting from the valence-band top, the study from r²SCAN's energies, in HSE06's gap of 2.7 eV, has no level in the gap.", "At a charge of 0, it has 4 Se at 2.56 Å, where Zn had 4 Se at 2.46 Å."]}, "run_times": {"this_property": ["Our DFT code, r²SCAN DFPT permittivity and Born charges with their ground state (8 atoms, 75 k-points, further k-points of its own for the field's response): 36 s on 4 vCPUs (AMD EPYC 9R45).", "Our DFT code, RPA@r²SCAN dielectric matrix at one q-point with its ground state (8 atoms, 4 k-points, 788 empty bands, 150 eV screening cutoff): 10 s on 16 vCPUs (AMD EPYC).", "Our DFT code, DD-RSH-CAM single point (8 atoms, 75 k-points): 35 s on 16 vCPUs (Intel Xeon).", "Our DFT code, DD-RSH-CAM's screened stand-in single point with band energies (8 atoms, 75 k-points, bands at 1 k-point): 54 s on 16 vCPUs (AMD EPYC).", "Our DFT code, r²SCAN single point (8 atoms, 75 k-points): 8 s on 4 vCPUs (Intel Xeon 6975P-C).", "Our DFT code, HSE06 single point with band energies (8 atoms, 75 k-points, bands at 1 k-point): 45 s on 16 vCPUs (Intel Xeon).", "Our DFT code, r²SCAN single point with band energies (8 atoms, 5×5×5 k-mesh, bands at 4 k-points): 6 s on 4 vCPUs (Intel Xeon 6975P-C).", "Our DFT code, r²SCAN DFPT Γ-point phonons, permittivity and Born charges with their ground state (8 atoms, 75 k-points, further k-points of its own for the field's response): 2.3 min on 4 vCPUs (Intel Xeon Platinum 8488C).", "pydefect, finite-size charge corrections, 15 runs: 2 s each on 4 vCPUs, summing to 30 s.", "Its runs, timed or not, include those on the perfect crystal, and the semilocal search for the defect's structures."]}}